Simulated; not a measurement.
{"formula": "MnNiSi2", "space_group": "P2_1", "property": "magnetic ground state among collinear orders", "method": {"name": "r²SCAN", "program": "dft", "known_error": "On metals of V to Ni other than oxides and halides in our tests, it told rightly whether a magnet has a net moment or is an antiferromagnet in 82 of 96, made strong magnets' net moments 14% too large on average, and gave moments to 13 of 22 that have no magnetic order. Its competing phases and elements may have used any of our builds. Put on one zero, their energies agreed within 0.13 meV per atom in nine of ten, but about one magnetic run in fifty ended in another state."}, "notes": ["The moments are spins alone, and a site's is that within a sphere whose radius is about 0.4 of its atom's shortest bond.", "A label such as Si1 counts that element's sites, in the structure's order.", "Plain r²SCAN's moments in the antiferromagnetic metals that we tested were about right where the measured ones are large, but 1 to 2 μB too high where those are about 2 μB or less. Plain r²SCAN also gives moments, small or large, to many metals that have no magnetic order."], "caution": "Some of these results are doubtful; see the notes after them.", "values": {"magnetic_order": "antiferromagnetic", "kind_of_order_is_decided_in_this_method": true, "net_moment_μB_per_formula_unit": 0.0, "site_moments_μB": {"Mn": [1.69, -1.69], "Ni": [0.03, -0.03], "Si1": [0.05, -0.05], "Si2": [0.03, -0.03]}, "list_of_orders": [{"order": "spins opposed in none of the Mn–Mn pairs at 2.72 Å, half at 4.05 Å and half at 4.33 Å", "energy_meV_per_magnetic_atom": -23}, {"order": "the ground state's order (spins opposed in none of the Mn–Mn pairs at 2.72 Å, all at 4.05 Å and none at 4.33 Å)", "energy_meV_per_magnetic_atom": -21}, {"order": "spins opposed in none of the Mn–Mn pairs at 2.72 Å, all at 4.05 Å and all at 4.33 Å", "energy_meV_per_magnetic_atom": -19.5}, {"order": "spins opposed in none of the Mn–Mn pairs at 2.72 Å, none at 4.05 Å and all at 4.33 Å", "energy_meV_per_magnetic_atom": -11.1}, {"order": "parallel spins (1.2 μB on Mn)", "energy_meV_per_magnetic_atom": 0}, {"order": "spins opposed in all of the Mn–Mn pairs at 2.72 Å, all at 4.05 Å and all at 4.33 Å (0.9 μB on Mn)", "energy_meV_per_magnetic_atom": 137}]}, "structure": {"cell": {"a": 4.489, "b": 4.448, "c": 4.513, "beta": 90.17}, "sites": [["Mn", "2a", 0.1355, 0, 0.396], ["Ni", "2a", 0.3609, 0.2842, 0.9003], ["Si", "2a", 0.1543, 0.8025, 0.9073], ["Si", "2a", 0.3547, 0.4866, 0.4106]], "relaxed_in": "r²SCAN", "starting_structure": "a calculated one from the Materials Project"}, "ground_state": {"method": "r²SCAN", "program": "dft", "energy_above_hull_meV_per_atom": 29}, "notes_on_the_results": {"notes": ["By their coarse meshes of k-points, the list's energies can be several meV off.", "Spins are parallel out to 2.70 Å, and opposed in all of the Mn–Mn pairs at 4.06 Å and in none at 4.38 Å. The spins form alternating (102) layers, 2.0 Å apart.", "This is the lowest state found from 19 collinear starts. The list's distances and energies, per Mn, are from rougher runs with fewer k-points, on the structure relaxed from parallel spins. With the two compared states relaxed and with the full k-points, this state lies 29 meV per Mn below parallel spins. The order that is lowest in the list has no final run to set against this one, so the pattern of the opposed spins is in doubt. The list leaves out further states, from +76 up.", "By our own fit to the orders' energies, the couplings compete. So a non-collinear order, which this search leaves out, may be lower."]}}